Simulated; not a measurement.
{"step": "SiCH3* + H* → CH4* + Si*", "face": "Ru(0001)", "about": "Part of a network of reactions for the thermal atomic layer deposition of Ru on itself. The slab was cut from the crystal at rev-vdW-DF2's lattice (a = 2.711, c = 4.276 Å), and is 6.4 Å thick, with its lowest 50% of atoms held. In rev-vdW-DF2's tests of this slab with Cl, CO and an adatom, a finer k-mesh than the energies' moved an energy of adsorption by up to 0.01 eV (0.5%), a wider cell (where the site was the same) by 0.01 eV (0.6%), and more held layers by 0.07 eV (3.3%), where the percentages are of those energies' mean size.", "method": "Plane-wave PAW DFT in our DFT code. rev-vdW-DF2 made the structures and vibrations, from starts that learned potentials proposed, and r²SCAN+rVV10, optB88-vdW and RPBE are single points on those structures. optB88-vdW is close kin to rev-vdW-DF2, so their agreement shows little, and RPBE has no dispersion, so it binds large fragments too weakly. A star marks what is adsorbed. Each fragment is alone in its cell on a clean face, where a film that grows is crowded and rough. Energies are electronic, with no zero-point energy unless they say so. The slab is Ru64, with its lowest 32 atoms held, in a cell of 1.02 nm² by 25 Å, with a dipole correction. Its k-mesh is 2×2 shifted for structures and 3×3 shifted for energies, which are extrapolated from a Gaussian smearing of 0.2 eV. Each energy had a search for lower electronic states. rev-vdW-DF2's also tested for a magnet, and the other methods have spin only where it found one. Wavenumbers are with the slab held still, so by the reduced mass the stretch of a bond to one of its atoms is too low, by up to about half where that atom is much the lighter. Reactants and products are each at their lowest found, and apart, from runs that aren't among those timed here. Atoms count as bonded within 1.22 times the sum of their covalent radii plus 0.1 Å, and hollows of different stacking aren't told apart.", "search": "The learned potential PET-MAD began 18 scans and 40 guesses with the bonds half made, and refined the lowest, which it also tried at 24 other places. Another learned potential climbed from 32 copies of the lowest tops. DFT tried 1 of the lowest paths, and a lower one may exist. Moves between sites and conformers are taken to be faster than the step. One calculator jumped between all these structures, which is the likely cause of any warning on its trajectory's energy.", "known_errors": ["Against 15 barriers of small molecules on Ru, Rh, Ir and NiAl, derived from measurements (three are those of functionals that match molecular beams, one of them RPBE), the mean absolute error was 0.41 eV (46% of the mean size) in rev-vdW-DF2, 0.50 (55%) in r²SCAN+rVV10, 0.35 (39%) in optB88-vdW and 0.16 (18%) in RPBE. On average rev-vdW-DF2 put the 7 from the gas 0.56 eV (77%) too low, the 5 splittings on the surface 0.29 eV (31%) too low and the 3 recombinations 0.28 eV (22%) too high. In rev-vdW-DF2, 29 differences between them of over 0.2 eV (0.87 on average) were 58% off, and 86% had the right sign. So rev-vdW-DF2 missed our pass mark (0.2 eV and 25%, with differences under 50% off and 85% right in sign). RPBE met it. Trends between faces are barely tested. No measured case had a halogen, a precursor or a large ligand, or was on Mo or a silicide.", "A random 162 steps were searched again on PET-MAD alone, about three times as hard and from another seed. In rev-vdW-DF2 its top was over 0.1 eV lower (about 14% of a typical barrier) in 24, and that much higher in 11. Only 10 of the lower ones were converged saddles that lead to the products, and those were at most 0.5 eV lower.", "As a test of the program alone, VASP made r²SCAN+rVV10 single points on the same structures for 1099 steps of smaller fragments without spin. Its barriers differed from our DFT code's by a mean 0.004 eV (0.6% of their mean size), and by at most 0.03."], "outcome": "On the lowest proposed path DFT couldn't converge this step's saddle, so the barrier is only an estimate, which may be too high or too low. The top is no stationary point: DFT relaxed it with its reacting coordinates held where PET-MAD's path was highest, and with springs on any other bond within the adsorbate that was about to part. ", "reaction_energy_eV": {"rev-vdW-DF2": 0.81, "r²SCAN+rVV10": 0.94, "optB88-vdW": 0.71, "RPBE": 0.72, "range": "0.23 eV, 29% of their mean size (0.23 eV without RPBE)", "signs": "agree"}, "in_rev-vdW-DF2": {"apart": {"SiCH3*": "Si to 3 Ru", "H*": "H to 3 Ru", "CH4*": "no bond to the slab", "Si*": "Si to 3 Ru"}, "at_the_top": {"bonds_to_the_slab_Å": {"Si5–Ru(s)": [2.34, 2.34, 2.43]}, "own_bonds_Å": {"C1–H2": 1.1, "C1–H3": 1.1, "C1–H4": 1.1, "C1–Si5": 2.22, "C1–H6": 1.36, "Si5–H6": 1.71}, "bader_charge_e": 0.53, "bader_charges_e": {"C1": -0.36, "H2": 0.06, "H3": 0.07, "H4": 0.06, "Si5": 0.77, "H6": -0.06}, "work_function_eV": {"clean": 5.3, "with_it": 4.5}, "d_band_centre_of_the_bonded_atoms_when_clean_eV": -1.46, "largest_move_of_a_slab_atom_Å": 0.11, "wavenumbers_cm-1": "1288i 140i 72 100 175 239 282 398 500 851 947 1137 1374 1413 1513 2926 3003 3062", "structure_Å": "C1 0.00 0.00 3.47; H2 0.97 0.48 3.67; H3 -0.75 0.44 4.15; H4 0.02 -1.08 3.65; Si5 -1.18 0.71 1.74; H6 0.26 -0.13 2.14; Ru(s) -1.09 2.33 0.05; Ru(s) 0.32 -0.16 0.04; Ru(s) -2.54 -0.18 0.05"}}, "run_times": ["a search for a fragment's poses with the learned potential PET-MAD (69 atoms): 115 s on 16 vCPUs (Intel Xeon).", "a search for a step's saddles with the learned potential PET-MAD (70 atoms): 1,620 s on 16 vCPUs (AMD EPYC).", "rev-vdW-DF2 search for a saddle and its ends in our DFT code, with the learned potential PET-MAD choosing the steps (70 atoms): 2,933 s on 16 vCPUs (AMD EPYC).", "rev-vdW-DF2 relaxation of a slab in our DFT code (64 atoms): 29 s on 16 vCPUs (AMD EPYC).", "rev-vdW-DF2 single point on a slab in our DFT code, with a search for lower electronic states, 3 runs (64 to 70 atoms): 18 to 358 s each on 16 vCPUs (AMD EPYC).", "r²SCAN+rVV10 single point on a slab in our DFT code, with a search for lower electronic states, 2 runs (64 to 70 atoms): 115 to 477 s each on 16 vCPUs (AMD EPYC, Intel Xeon).", "optB88-vdW single point on a slab in our DFT code, with a search for lower electronic states, 2 runs (64 to 70 atoms): 35 to 75 s each on 16 vCPUs (AMD EPYC, Intel Xeon).", "RPBE single point on a slab in our DFT code, with a search for lower electronic states, 2 runs (64 to 70 atoms): 31 to 39 s each on 16 vCPUs (AMD EPYC).", "searches for saddles and their ends with a learned potential, and not DFT (70 atoms): 17 s on one shared H100.", "rev-vdW-DF2 force constants of an adsorbate by finite differences in our DFT code (70 atoms): 668 s on 16 vCPUs (AMD EPYC)."]}